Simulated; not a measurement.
{"formula": "Fe2(O2)F5", "space_group": "Imma", "property": "a calculation that gave no result", "of": {"calculation": "magnetocrystalline anisotropy", "settings": {"functional": "r2SCAN", "self-consistent": false}}, "method": {"name": "magnetocrystalline anisotropy, for the crystal as relaxed in r²SCAN+U (U = 2.5 eV on Fe)", "program": "dft"}, "notes": ["The remaining notes are on the crystal's structure and ground state.", "In our tests on five chlorides and bromides, the gap in r²SCAN with a U was up to 1.5 eV too narrow. We have tested no fluoride, whose gap may be several eV too narrow.", "r²SCAN+U can choose the wrong magnetic order, or give one to a crystal that really has none."], "caution": "The crystal's structure or ground state is in some doubt; see the notes after the results.", "structure": {"cell": {"a": 7.536, "b": 11.192, "c": 5.508}, "sites": [["Fe", "4a", 0, 0, 0], ["Fe", "4c", 0.25, 0.25, 0.25], ["O", "8h", 0, 0.0345, 0.5872], ["F", "4e", 0, 0.25, 0.3627], ["F", "16j", 0.1804, 0.1254, 0.0262]], "relaxed_in": "r²SCAN+U (U = 2.5 eV on Fe)", "starting_structure": "a calculated one from the Alexandria database"}, "ground_state": {"method": "r²SCAN+U", "program": "dft", "energy_above_hull_meV_per_atom": 147, "magnetic_order": "ferrimagnetic"}, "notes_on_the_results": {"notes": ["The anisotropy is not settled, since the spins' response to spin–orbit coupling comes out unstable. An unstable response may be the method's fault, or the calculated collinear order may be no minimum.", "The remaining notes are on the crystal's structure and ground state.", "The crystal holds O₂ or O₃ units that are hardly reduced. They gain from oxygen's fitted energy without having reacted, so it looks more stable than it is."]}, "run_times": {"this_calculation": ["r²SCAN single point with force-theorem magnetic anisotropy, stopped by an error, 3 runs (18 atoms, 75 k-points, spin-polarised): 30 to 69 s each on 16 vCPUs (AMD EPYC), summing to 2.2 min."]}}